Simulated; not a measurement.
{"formula": "Hf2TiPd4As4", "space_group": "Pm", "property": "band gap", "method": {"name": "HSE06, without phonons or spin–orbit coupling, but for the values that name the coupling", "program": "dft", "known_error": "In our tests HSE06 closed several narrow gaps, of up to 0.3 eV, and an optical one of 0.75 eV. A zero can also be false where the real crystal has a lower symmetry."}, "structure": {"cell": {"a": 6.509, "b": 3.878, "c": 7.65, "beta": 90.38}, "sites": [["Hf", "1a", 0, 0, 0], ["Hf", "1b", 0.4255, 0.5, 0.4941], ["Ti", "1a", 0.5084, 0, 0.8703], ["Pd", "1a", 0.1109, 0, 0.6231], ["Pd", "1a", 0.5959, 0, 0.246], ["Pd", "1b", 0.3237, 0.5, 0.1246], ["Pd", "1b", 0.8164, 0.5, 0.743], ["As", "1a", 0.182, 0, 0.3075], ["As", "1a", 0.7047, 0, 0.5629], ["As", "1b", 0.2293, 0.5, 0.811], ["As", "1b", 0.7224, 0.5, 0.0603]], "relaxed_in": "r²SCAN", "starting_structure": "a calculated one from the Open Quantum Materials Database"}, "values": {"band_gap_eV": 0.0, "band_gap_with_spin_orbit_eV": 0.0}, "ground_state": {"method": "r²SCAN", "program": "dft", "energy_above_hull_meV_per_atom": 14, "band_gap_eV": 0.0, "band_gap_with_spin_orbit_eV": 0.0, "magnetic_order": "none"}, "notes_on_the_results": {"notes": ["The valence and conduction bands overlap, by at least 0.46 eV.", "When HSE06 is made self-consistent with spin–orbit coupling, any gap is still under 0.05 eV."]}, "run_times": {"this_property": ["HSE06 single point with band energies (11 atoms, 72 k-points, bands at 14 k-points): 60 s on 16 vCPUs (AMD EPYC).", "HSE06+SOC single point with band energies (11 atoms, 72 k-points, bands at 3 k-points): 4.3 min on 32 vCPUs (AMD EPYC).", "Together these used 2.6 vCPU-hours."]}}